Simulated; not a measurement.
{"film": "amorphous In–Ga oxide (In:Ga = 1:5)", "defect": "two H in an oxygen vacancy", "method": "Plane-wave PAW DFT in VASP 6.6.1, with the potentials In_d, Ga_d_GW, Zn, O and H, at 450 eV, in a periodic amorphous cell of about 72 metal atoms, made self-consistent at the one k-point (¼, ¼, ¼). Each run begins with a rough one in PBEsol, which in a charged cell gives a BRMIX warning, as it starts from neutral atoms. Every run is a single point at a structure that r²SCAN relaxed in our DFT code, in a cell that a learned potential had quenched. A defect's structure is a minimum from a search about one site. It needn't be the lowest there, nor its charge the stable one. The cell has one defect for about 100 O, and a uniform background cancels any charge. Its O are matched to the perfect film's by the least movement, which also names any vacant site, and a distance from the defect is from the nearest of that site and its H. r²SCAN and LAK are meta-GGAs, and HSE06 is a screened hybrid. A quadrupole coupling, as NMR sees it, is C_Q = eQV_zz/h, where V_zz is the largest principal value in size of the electric field gradient at the nucleus, with the atoms at rest and no spin. η is that tensor's asymmetry, from 0 to 1, and near 1 the sign of C_Q means little. Q is 2.85783 for ²H, −25.58 for ¹⁷O, 772 for ¹¹⁵In, 107 for ⁷¹Ga and 122 for ⁶⁷Zn, in mb (Pyykkö, Mol. Phys. 116, 1328, 2018), the last good to 8%. The cores are frozen, so their polarisation is left out. The atoms described are any H, any hydroxyl's O, the nearest metal to any H on metal and, where electrons are trapped, the nearby metal or pair of metals whose spheres gain most s electrons in r²SCAN. Beside an H, those must also match the metals that hold the electrons in our DFT code. If that leaves no O or no metal, the most changed one is added, which is that within 4 Å whose 1s level the defect moves most, up or down. In, Ga and Zn count as bonded to O within 2.65, 2.35 and 2.5 Å, and to H within 2.45, 2.2 and 2.25, and H to O within 1.3.", "film's_making": "The film is modelled by 8 cubic, periodic and stoichiometric cells of 180 atoms, with no surface and no hydrogen of their own. A learned potential cooled each from a melt, at 10 K/ps from 1,900 to 700 K, at no pressure. r²SCAN relaxed the cells to zero pressure, though a cube keeps a shear stress of about 1 GPa, and aged them: it put a vacancy (neutral, and +2) or a proton at each O, or a hydride beside each metal atom, relaxed, undid that and relaxed again, and kept any form that was over 0.04 eV lower with no O–O or metal–metal bond. A wider search can still find lower ones. A sputtered or ALD film isn't made so, and its structure may differ.", "known_errors": "Against PySCF's r²SCAN with all electrons in 11 small molecules, the gradients at In, Ga and Zn were on average 10 to 12% too small with the usual potentials, and 2 to 4% with semicore ones, which free the next s and p shells. With either they were about 4% too small at O, and 3% too large at H. In four cells of amorphous InGaZnO₄, semicore potentials raised In's by 10%, Ga's by 9% and Zn's by 4%. No value here is corrected for that. In five defects' cells with the usual potentials, a cutoff of 600 eV or four k-points moved an element's in r²SCAN by under 1% on average. No larger cell was tried, and no second code has repeated a film.", "lab_check": "Against seven measured couplings of Zn, Ga and O in crystalline oxides and hydroxides, r²SCAN's median miss was 20%, which misses our bar of 15%, LAK's 20% and HSE06's 18%. r²SCAN's were 20 to 26% too small at three Ga, 43% at the one Zn, and up to 17% too large at three O. With semicore potentials, which we tried afterwards, its median miss was 18%. We found none at In or H, or in a film.", "series": "Quadrupole couplings: pairs of H in oxygen vacancies in amorphous In–Ga oxide (In:Ga = 1:5)", "cell": {"name": "cell 2, site 98", "atoms_with_no_defect": "In12 Ga60 O108", "side_Å": 12.98, "film's_density_g/cm³": 5.5}, "charge": "+2", "hydrogen_is": "one H on metal and a hydroxyl", "metals_about_the_vacant_site_in_the_perfect_film": "Ga3", "atoms_within_4_Å_of_the_defect_or_described_below,_by_their_numbers_in_this_cell,_xyz_in_Å": "the vacant site: 0.08 -0.52 0.07; H 179: 0.00 0.00 0.00; H 180: 2.68 -0.69 -0.24; O 77: 2.39 -0.24 0.57; Ga 62: 0.88 1.26 0.21; O 75: 3.27 -1.87 -1.56; Ga 66: -0.50 -1.56 -1.80; O 79: 0.19 -2.74 -0.53; Ga 36: 3.70 -0.51 1.82; O 178: -2.35 -0.17 0.61; O 161: -1.18 0.09 -2.23; O 95: -0.67 2.51 -0.01; Ga 21: 2.68 -0.73 -2.86; Ga 38: -1.59 -1.26 1.96; Ga 67: 2.00 -3.14 -0.94; O 109: 3.27 -3.27 0.43; Ga 41: -2.09 1.66 0.88; O 76: 5.16 -1.27 1.01; O 119: 1.57 0.72 -2.48; Ga 26: 4.93 -2.58 -0.57; O 81: -0.16 -0.72 3.02; O 104: 2.31 2.32 -0.38; O 94: 4.12 0.68 -2.55; O 133: 1.25 2.01 1.95; O 112: 5.35 1.28 0.09; O 82: -1.26 -3.07 1.88; Ga 42: 3.01 2.16 -2.11; O 72: 0.93 -1.93 -2.93; O 106: 2.97 -1.72 3.07; O 168: 4.04 1.20 2.40; Ga 44: 0.02 0.96 -3.41; Ga 45: 3.19 2.48 1.28; Ga 70: 2.88 -3.38 2.20; Ga 61: 6.03 0.39 -1.38; O 78: 6.10 -1.48 -1.62; In 8: 0.56 1.06 3.78; O 120: -3.20 -2.74 -0.37", "nuclei": [{"nucleus": "²H of atom 179", "is": "an H on metal", "neighbours_(and_how_many_O_each_metal_has)": "Ga at 1.55 Å (4 O); nearest O at 2.44 and 2.47 Å", "C_Q_MHz": {"r²SCAN": 0.081, "LAK": 0.084, "HSE06": 0.082}, "η": {"r²SCAN": 0.1, "LAK": 0.11, "HSE06": 0.11}}, {"nucleus": "²H of atom 180", "is": "a hydroxyl's H", "neighbours_(and_how_many_O_each_metal_has)": "nearest O at 0.976 and 1.86 Å; its O has Ga at 1.83 Å (4 O), Ga at 2.16 Å (4 O)", "C_Q_MHz": {"r²SCAN": 0.256, "LAK": 0.255, "HSE06": 0.257}, "η": {"r²SCAN": 0.09, "LAK": 0.09, "HSE06": 0.09}}, {"nucleus": "¹⁷O of atom 77", "is": "a hydroxyl's O", "neighbours_(and_how_many_O_each_metal_has)": "Ga at 1.83 Å (4 O), Ga at 2.16 Å (4 O); H at 0.976 Å", "from_the_defect_Å": 0.98, "in_the_perfect_film": "Ga at 1.81 Å (4 O), Ga at 1.96 Å (5 O), Ga at 1.98 Å (5 O)", "moved_from_there_Å": 0.57, "in_the_perfect_film_in_r²SCAN": {"C_Q_MHz": -3.83, "η": 0.9}, "C_Q_MHz": {"r²SCAN": 6.91, "LAK": 6.72, "HSE06": 7.05}, "η": {"r²SCAN": 0.8, "LAK": 0.91, "HSE06": 0.78}}, {"nucleus": "⁷¹Ga of atom 62", "is": "the nearest metal to an H on metal", "neighbours": "O at 1.88, 1.93, 2.00 and 2.16 Å; H at 1.55 Å; nearest metal Ga at 2.83 Å", "from_the_defect_Å": 1.55, "in_the_perfect_film": "O at 1.91, 1.91, 1.95, 1.96 and 2.02 Å; nearest metal Ga at 2.78 Å", "moved_from_there_Å": 0.09, "in_the_perfect_film_in_r²SCAN": {"C_Q_MHz": 14.9, "η": 0.35}, "C_Q_MHz": {"r²SCAN": -39.5, "LAK": -39.8, "HSE06": -40.6}, "η": {"r²SCAN": 0.31, "LAK": 0.3, "HSE06": 0.3}}], "other_atoms_within_4_Å": {"columns": "the atom (and its neighbours), its distance from the defect in Å, C_Q in MHz in the perfect film in r²SCAN, the same here in r²SCAN, LAK and HSE06, and η here in r²SCAN", "rows": ["O 75 (Ga3) 1.86 4.44 3.76 3.50 3.97 0.57", "Ga 66 (4 O, was 5 O) 2.22 22.3 -22.8 -23.0 -23.7 0.22", "O 79 (InGa2) 2.30 5.74 6.14 5.83 6.28 0.59", "Ga 36 (4 O) 2.31 -13.0 -6.3 -6.4 -6.6 0.96", "O 178 (Ga3) 2.44 7.40 6.90 6.58 7.06 0.16", "O 161 (Ga3) 2.52 5.65 5.71 5.39 5.87 0.69", "O 95 (Ga3) 2.60 6.21 5.59 5.24 5.76 0.69", "Ga 21 (5 O) 2.61 -17.6 20.8 21.1 21.5 0.64", "Ga 38 (4 O) 2.63 18.4 14.2 14.4 14.9 0.79", "Ga 67 (4 O) 2.64 20.9 15.1 15.2 15.5 0.65", "O 109 (Ga3) 2.73 4.81 5.31 4.97 5.48 0.38", "Ga 41 (4 O) 2.80 11.8 10.1 10.2 10.6 0.69", "O 76 (Ga3) 2.83 5.65 5.53 5.32 5.67 0.23", "O 119 (Ga3) 2.86 3.70 4.19 3.94 4.34 0.78", "Ga 26 (6 O) 2.95 -4.3 -6.9 -6.9 -7.1 0.46", "O 81 (InGa2) 2.97 4.31 4.36 4.06 4.49 0.90", "O 104 (Ga3) 3.04 4.26 5.30 4.96 5.50 0.38", "O 94 (Ga4) 3.05 1.64 -1.87 -1.79 -1.95 0.45", "O 133 (InGa3, was InGa2) 3.07 4.98 3.26 3.10 3.39 0.16", "O 112 (Ga3) 3.33 4.84 -4.39 -4.20 -4.54 0.51", "O 82 (InGa2) 3.41 5.45 5.92 5.48 6.15 0.71", "Ga 42 (5 O) 3.42 9.0 10.7 10.9 11.1 0.39", "O 72 (Ga3) 3.42 3.68 3.52 3.41 3.61 0.56", "O 106 (Ga3) 3.49 6.45 6.78 6.36 6.96 0.19", "O 168 (Ga3) 3.52 4.63 5.35 5.09 5.48 0.26", "Ga 44 (4 O) 3.54 9.1 13.9 14.1 14.6 0.68", "Ga 45 (5 O) 3.56 25.2 23.2 23.4 23.8 0.62", "Ga 70 (4 O) 3.64 12.8 12.5 12.6 13.1 0.70", "Ga 61 (5 O) 3.70 19.4 20.1 20.4 20.9 0.88", "O 78 (InGa2) 3.76 6.53 6.43 6.07 6.64 0.21", "In 8 (5 O) 3.96 145 -174 -172 -185 0.83", "O 120 (In2Ga2, was InGa2) 3.98 3.01 -2.06 -1.93 2.22 0.98"]}, "run_times": ["r²SCAN ground state, with core levels and field gradients, in VASP, 2 runs (180 to 181 atoms): 622 to 806 s each on 16 vCPUs (AMD EPYC, Intel Xeon).", "LAK ground state, with core levels and field gradients, in VASP (181 atoms): 1,115 s on 16 vCPUs (AMD EPYC).", "HSE06 ground state, with core levels and field gradients, in VASP (181 atoms): 2,557 s on 16 vCPUs (Intel Xeon)."]}